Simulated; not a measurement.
{"formula": "Sr2La2MgRuO8", "space_group": "P-1", "property": "relaxed structure and formation energy", "method": {"name": "r²SCAN", "program": "dft", "known_error": "On oxides and halides in our tests, it missed measured formation enthalpies by 0.07 eV per atom and volumes by 1% on average. Its competing phases and elements may have used one too. Put on one zero, their energies agreed within 0.13 meV per atom in nine of ten, but about one magnetic run in fifty ended in another state."}, "notes": ["A learned potential took the relaxation's first steps, and DFT finished it. No distortion of lower symmetry was looked for, except any that an order of spins or orbitals brings, so the crystal may be unstable against one.", "The hull is built from a list of measured and predicted phases of these elements, in the same method. Most of those were relaxed by a learned potential and then loosely by DFT, which in a few left the potential's cell as it was.", "In our tests the cohesive energies of 22 transition metals missed by 0.4 eV per atom on average, and a compound carries its elements' errors in proportion.", "The states at the Fermi level are averaged over about 0.1 eV.", "A label such as Sr1 counts that element's sites, in the structure's order.", "Without a U, r²SCAN can turn an insulating oxide or halide with moments into a metal.", "The calculation leaves out spin–orbit coupling, which is strong on Ru, and can change or remove the moments, and with them the order and any gap.", "r²SCAN can give a metal moments that are too large, or that the real one lacks, and can choose the wrong order."], "caution": "Some of these results are doubtful; see the notes after them.", "values": {"formation_energy_eV_per_atom": -2.907, "energy_above_hull_meV_per_atom": 19, "cohesive_energy_eV_per_atom": 5.92, "band_gap_eV": 0.0, "states_at_fermi_level_per_eV_per_atom": 0.14, "unenhanced_sommerfeld_coefficient_mJ_per_K2_per_mol_of_atoms": 0.32, "density_g_per_cm3": 6.11, "volume_Å3_per_atom": 13.72, "magnetic_order": "antiferromagnetic", "kind_of_order_is_decided_in_this_method": false, "net_moment_μB_per_formula_unit": 0.0, "dimensions_of_bonding": 3, "is_polar": false, "nearest_neighbours_Å": {"Ru–O": 1.92, "Mg–O": 1.95, "La–O": 2.31, "Sr–O": 2.41}, "neighbours": {"Sr1, Sr2, Sr3 and Sr4": "9 O at 2.41 to 3.00 Å", "La1, La2, La3 and La4": "9 O at 2.31 to 3.01 Å", "Mg1 and Mg2": "6 O at 1.95 to 2.30 Å [MgO₆ octahedron, uneven bonds, angles 86 to 95°]", "Ru1 and Ru2": "6 O at 1.92 to 2.07 Å [RuO₆ octahedron]", "O1": "2 Mg at 1.95 Å (176° apart) and 4 La at 2.56 to 2.65 Å", "O2 and O3": "1 Ru at 2.03 to 2.04 Å and 5 Sr at 2.41 to 2.96 Å", "O4 and O5": "2 Mg at 1.95 to 1.96 Å (169 to 178° apart), 3 La at 2.48 to 2.68 Å and 1 Sr at 2.62 to 2.70 Å", "O6": "1 Mg at 2.16 Å, 3 La (1 at 2.31, 1 at 2.69 and 1 at 2.88 Å) and 2 Sr at 2.67 and 2.84 Å", "O7": "1 Mg at 2.19 Å, 3 La (1 at 2.33, 1 at 2.58 and 1 at 2.71 Å) and 2 Sr at 2.83 and 3.00 Å", "O8 and O9": "1 Ru at 1.92 to 1.93 Å, 1 Mg at 1.98 to 1.99 Å, 2 Sr at 2.64 to 2.68 Å and 2 La at 2.60 to 2.68 Å", "O10": "1 Ru at 2.06 Å, 3 Sr (1 at 2.44, 1 at 2.70 and 1 at 2.86 Å) and 2 La at 2.75 and 2.92 Å", "O11": "1 Ru at 2.07 Å, 3 Sr (1 at 2.46, 1 at 2.82 and 1 at 2.99 Å) and 2 La at 2.63 and 2.79 Å", "O12 and O13": "2 Ru at 1.93 to 1.97 Å (171 to 177° apart), 3 Sr at 2.64 to 2.77 Å and 1 La at 2.61 to 2.73 Å", "O14": "1 Mg at 2.30 Å and 5 La (1 at 2.35 and 4 at 2.67 to 2.89 Å)", "O15": "1 Mg at 2.30 Å and 5 La at 2.36 to 3.01 Å", "O16": "2 Ru at 1.96 Å (176° apart) and 4 Sr (1 at 2.64, 1 at 2.65 and 2 at 2.71 Å)"}, "shortest_distances_of_other_pairs_Å": {"La–Mg": 3.2, "Sr–Mg": 3.21, "Sr–Ru": 3.29, "La–Ru": 3.31, "La–La": 3.43, "Sr–La": 3.58, "Sr–Sr": 3.66, "Ru–Ru": 3.86, "Mg–Mg": 3.89, "Mg–Ru": 3.91}, "lowest_mixture_of_other_formulas": [{"formula": "Sr6MgRu2O12", "space_group": "C2/m", "share_of_atoms": 0.45, "formation_energy_eV_per_atom": -2.546, "structure_is_by_analogy": true}, {"formula": "La2O3", "space_group": "P-3m1", "share_of_atoms": 0.321, "formation_energy_eV_per_atom": -3.683, "structure_is_from": "the Materials Project"}, {"formula": "SrLaMgRuO6", "space_group": "Pc", "share_of_atoms": 0.143, "formation_energy_eV_per_atom": -2.689, "structure_is_from": "the Materials Project"}, {"formula": "MgO", "space_group": "Fm-3m", "share_of_atoms": 0.071, "formation_energy_eV_per_atom": -2.973, "structure_is_from": "the Materials Project"}, {"formula": "Ru", "share_of_atoms": 0.014}], "energy_above_that_mixture_meV_per_atom": 19}, "structure": {"cell": {"a": 6.883, "b": 7.792, "c": 15.185, "alpha": 82.4, "beta": 80.81, "gamma": 73.63}, "sites": [["Sr", "2i", 0.003, 0.4314, 0.2841], ["Sr", "2i", 0.0093, 0.9237, 0.2808], ["Sr", "2i", 0.2444, 0.5742, 0.4655], ["Sr", "2i", 0.2458, 0.0709, 0.4618], ["La", "2i", 0.2375, 0.9329, 0.0362], ["La", "2i", 0.2381, 0.4283, 0.0337], ["La", "2i", 0.4871, 0.432, 0.793], ["La", "2i", 0.4888, 0.9274, 0.7898], ["Mg", "2i", 0.1152, 0.2527, 0.874], ["Mg", "2i", 0.1175, 0.7527, 0.8741], ["Ru", "2i", 0.3712, 0.7531, 0.6249], ["Ru", "2i", 0.3723, 0.2488, 0.6248], ["O", "2i", 0.011, 0.7469, 0.0013], ["O", "2i", 0.0873, 0.342, 0.5871], ["O", "2i", 0.0949, 0.8214, 0.5794], ["O", "2i", 0.1212, 0.5016, 0.8743], ["O", "2i", 0.1434, 0.9951, 0.877], ["O", "2i", 0.1865, 0.6743, 0.167], ["O", "2i", 0.1974, 0.1506, 0.156], ["O", "2i", 0.2414, 0.7544, 0.7468], ["O", "2i", 0.259, 0.2466, 0.7494], ["O", "2i", 0.3445, 0.8426, 0.3324], ["O", "2i", 0.353, 0.3191, 0.3232], ["O", "2i", 0.3636, 0.0035, 0.6238], ["O", "2i", 0.3916, 0.4945, 0.6299], ["O", "2i", 0.4315, 0.1762, 0.9228], ["O", "2i", 0.4459, 0.6502, 0.9097], ["O", "2i", 0.4913, 0.2522, 0.4985]], "relaxed_in": "r²SCAN", "before_relaxation": {"source": "a calculated one from the Alexandria database", "space_group": "C2/m", "cell": {"a": 13.329, "b": 3.913, "c": 15.779, "beta": 107.39}, "sites": [["Sr", "4i", 0.3532, 0, 0.464], ["Sr", "4i", 0.3561, 0, 0.7176], ["La", "4i", 0.359, 0, 0.2071], ["La", "4i", 0.3636, 0, 0.9638], ["Mg", "4i", 0.0034, 0, 0.1254], ["Ru", "4i", 0.0004, 0, 0.375], ["O", "2a", 0, 0, 0], ["O", "2c", 0, 0, 0.5], ["O", "4i", 0.0003, 0, 0.2514], ["O", "4i", 0.1639, 0, 0.4171], ["O", "4i", 0.164, 0, 0.6749], ["O", "4i", 0.1767, 0, 0.1595], ["O", "4i", 0.1795, 0, 0.9151], ["O", "4i", 0.4942, 0, 0.1237], ["O", "4i", 0.4976, 0, 0.3732]]}}, "notes_on_the_results": {"notes": ["The crystal's relaxation began in space group C2/m with 28 atoms in the primitive cell, and didn't keep that symmetry.", "Through their 9 O, Sr1 and Sr2 each share faces with 3 Sr, 2 La, 2 Mg and 2 Ru, edges with 2 Sr and 2 La, and corners with 3 Sr, 5 La and 1 Ru. Through their 9 O, Sr3 and Sr4 each share faces with 4 Sr, 1 La and 4 Ru, edges with 4 Sr, and corners with 5 Sr, 3 La and 1 Ru. Through their 9 O, La1 and La2 each share faces with 1 Sr, 4 La and 4 Mg, edges with 4 La, and corners with 3 Sr, 5 La and 1 Mg. Through their 9 O, La3 and La4 each share faces with 2 Sr, 3 La, 2 Mg and 2 Ru, edges with 2 Sr and 2 La, and corners with 5 Sr, 3 La and 1 Mg. Through its 6 O, each Mg shares faces with 2 Sr and 6 La, and corners with 2 La, 3 Mg (Mg–O–Mg 169 to 178°) and 1 Ru. Through its 6 O, each Ru shares faces with 6 Sr and 2 La, and corners with 2 Sr, 1 Mg and 3 Ru (Ru–O–Ru 171 to 177°).", "The formation energy is relative to fcc Sr (ferromagnetic in r²SCAN, unlike the real metal; the moments lower that metal by about 8 meV per Sr atom), double hcp La, hcp Mg, hcp Ru and O₂ molecules.", "Another structure of this formula, one from the Materials Project in space group P4/mmm, lies 38 meV per atom above the crystal.", "The magnetic order is undecided, since the lowest states are too close to rank with confidence.", "Any gap is under 0.05 eV. Its Fermi level lies less than 0.1 eV below a gap of about 0.3 eV, with 2 holes between them for every 112 atoms."]}, "run_times": {"relaxation_and_ground_state": ["The learned potential PET-MAD, first guess at the structure, which DFT may not use (28 atoms): 11 s on 4 vCPUs (AMD EPYC).", "r²SCAN single point, 24 runs: from 12 s (28 atoms, 80 k-points, light settings) to 3.7 min (112 atoms, 36 k-points, spin-polarised, light settings) on 16 vCPUs (AMD EPYC), summing to 23 min.", "r²SCAN single point, 2 runs (112 atoms, 96 k-points, spin-polarised): 5.8 to 7.1 min each on 32 vCPUs (AMD EPYC).", "r²SCAN relaxation, 9 runs (spin-polarised): from 77 s (56 atoms, 60 k-points, 6 steps) to 17 min (112 atoms, 32 k-points, 10 steps) on 16 vCPUs (AMD EPYC), summing to 49 min.", "r²SCAN single point with band energies (112 atoms, 96 k-points, bands at 108 k-points, spin-polarised): 11 min on 32 vCPUs (AMD EPYC).", "Together these used 32 vCPU-hours."]}}